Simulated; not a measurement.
{"stack_from_the_bottom_up": "W(110) | about 15 O atoms per nm² | Cu(111)", "subject": "The electrical resistance and the adhesion of a join that holds foreign atoms, such as an etch, a precursor or the air leaves, as at the floor of a via in a chip's wiring.", "series": ["W(110) | about 15 O atoms per nm² | another conductor (what changes is that conductor, and with it the match of the lattices)", "Cu(111) | about 15 O atoms per nm² | another conductor (what changes is that conductor, and with it the match of the lattices)", "O between W(110) and Cu(111) (what changes is its amount)"], "method": {"structure": "Plane-wave PAW r²SCAN in our DFT code, at 0 K, with a smooth cutoff centred on 540 eV and no spin–orbit coupling. The slab has 174 atoms and 100 Å², with vacuum beyond it and a dipole correction. Its crystals share one plane lattice, at which each bulk was relaxed along the normal. Each lead's outer planes keep that bulk's spacing, and the upper ones move as one block. The rest was relaxed with 10 k-points in the plane and 0.2 eV of Gaussian smearing, without spin.", "search": "The learned potentials PET-MAD-XS and PET-MAD proposed forms, in 1,350 relaxations and short anneals. Those varied each crystal's translation and twin, the foreign atoms' places, and the number of each lead's atoms at its face (by whole formula units), which come from or go to its bulk. 2 of 4 independent searches ended within 0.01 J/m² of PET-MAD's lowest. r²SCAN relaxed 12 forms, and the lowest that kept both leads' crystals whole is given, whose start PET-MAD had put 0.02 J/m² over its own. The faces, their orientation and the repeat were chosen, and the foreign atoms were kept at the join and from forming a gas's molecules, so their loss wasn't tried.", "resistance": "Landauer transmission at zero bias between two semi-infinite perfect crystals, from plane-wave PAW DFT in our DFT code, in r²SCAN, PBEsol, LAK (the meta-GGA of Lebeda, Aschebrock and Kümmel) and PBEsol+SOC (with spin–orbit coupling), all on one structure. The junction's potential comes from a slab of 334 atoms, with about 15 Å or more of each crystal, k-points that span 38 Å or more, a Gaussian smearing of 0.1 eV and no search for lower electronic states. Each crystal's potential comes from a bulk run of its own. The plane waves fade out smoothly around 540 eV in r²SCAN, 510 eV in PBEsol, 570 eV in LAK and 510 eV in PBEsol+SOC. The conductance per area, G, is averaged over the electrons' energies at 300 K, with the atoms at rest, and is summed over 62 inequivalent k-points in r²SCAN, on a fixed mesh of 12×10. With G₁ and G₂ the perfect crystals' ballistic conductances, the specific resistance is 1/G − (1/G₁ + 1/G₂)/2, a formula that takes the arriving electrons' directions to be randomised. 1 fΩ m² is 10⁻¹⁵ Ω m².", "adhesion": "The work of separation is the least that was found for a cut at the join, with the foreign atoms free to take any place on either face, so a fast crack may need more. The leads' atoms only relax after each such move, though that can rebuild a face. None comes from or goes to the bulk on parting, so the faces keep any vacancies of the join. The potentials relaxed 947 partings, and r²SCAN their best 5. Those came from two independent searches, whose works agreed within 0.01 J/m². They tried other places for the foreign atoms only in cuts that ran among them or within about a plane of the nearest, though then from any depth, and only relaxed the other cuts. Each half keeps the stack's plane lattice, and was shaken and relaxed by r²SCAN, with no other search for reconstructions. The energies are single points with 18 k-points and 0.15 eV of smearing, extrapolated to none, each with a search for lower electronic states, which tries other magnetic orders in r²SCAN only. PBEsol and RPBE use r²SCAN's structures, scaled evenly to their own mean volume of the two leads."}, "checks_and_errors": {"resistance": "This method missed its lab check. On sharp joins of 27 pairs of elemental metals, the main method differed from the resistances measured in cold, mostly sputtered multilayers by a factor of 1.8 on average, with 16 too high, and several off by over threefold. A magnet counted by a quarter of the sum of its two spins' resistances. Without the 4 pairs that mix most in those samples the mean factor was 1.6. Where two pairs' measurements differ by over 75%, it ordered them rightly 83% of the time. Through a layer of h-BN it was many orders of magnitude under the one measurement, whose transferred sheet may not have been in clean contact. We found no usable measurement for a conducting liner, a residue or a compound's join. As a second code, SIESTA with TBtrans repeated 88 of our smaller junctions in PBEsol, on the same structures and by the same formula. Of those, 53 had a liner or residue, and 81 were drawn at random. It gave no result on 2 more. It hadn't finished 2 more. Our DFT code's whole resistance differed from SIESTA's by a median 1.9%, and by at most 17%.", "adhesion": "Works of adhesion missed our lab check, on 12 similar pairs, nearly all with Cu. Clean cells at 0 K differed from the measurements, most of which were made hot, by 99% of their size on average (10 too high).", "our_tests_of_these_stacks": "In 12 stacks, longer leads with refined k-points moved the resistance by under 4%, but by 9% through graphene. In eight, denser k-points moved the work by under 1%. The structure is far less sure. Nearly tied forms have differed twofold in resistance. In ten such joins a repeat of 1.6 to 2 times the area, with nearly the same amount, changed the resistance by a median 11% and by up to 33%. It changed the work by a median 11% and by up to 43%, except that the weakest join's doubled. Those changes include any misses of the searches. In 12 drawn at random, a search of twice the effort from another seed ended over 0.01 J/m² lower twice and higher twice, by up to 0.09 J/m² (about 4% of a typical work). ", "limits": "A join with foreign atoms is in the lowest form that was found with the conductors' faces free to rearrange, and not as a process would leave it. Leads of one conductor are aligned or twinned, so their clean join has no ordinary grain boundary and little or no resistance, whereas two conductors' has its own. The repeat is too small for wide islands. Semilocal functionals can make an oxide or a halide conduct too well."}, "layers_in_r²SCAN": {"lower W": {"crystal": "bcc", "surface_cells": 14, "principal_strains_in_the_plane_percent": [1.3, -1.1], "strain_along_the_normal_percent": 0.0}, "O": {"atoms": {"O": 15}, "atoms_per_nm2": 15.1, "range_of_their_heights_A": 2.05}, "upper Cu": {"crystal": "fcc", "surface_cells": 18, "principal_strains_in_the_plane_percent": [1.2, -1.3], "strain_along_the_normal_percent": 0.0, "least_angle_between_its_closest_rows_and_those_of_the_crystal_below_deg": 6}, "atoms_added_to_the_lower_and_the_upper_lead's_perfect_face": [-1, 0]}, "resistance": {"by_method": {"r²SCAN": {"specific_resistance_fOhm_m2": 6.08, "conductance_per_fOhm_m2": 0.1399, "perfect_crystal's_ballistic_conductance_per_fOhm_m2": {"lower W": 0.806, "upper Cu": 1.12}, "percent_of_channels_reflected": {"lower W": 82.6, "upper Cu": 87.5}, "percent_that_must_reflect_for_want_of_a_channel_at_the_same_wavevector_of_this_cell": {"lower W": 4.0, "upper Cu": 31.0}, "change_in_the_resistance_on_every_other_k_point_percent": 0.0}, "PBEsol": {"specific_resistance_fOhm_m2": 5.1, "conductance_per_fOhm_m2": 0.1636, "perfect_crystal's_ballistic_conductance_per_fOhm_m2": {"lower W": 0.884, "upper Cu": 1.12}, "percent_of_channels_reflected": {"lower W": 81.5, "upper Cu": 85.3}, "percent_that_must_reflect_for_want_of_a_channel_at_the_same_wavevector_of_this_cell": {"lower W": 6.0, "upper Cu": 25.0}, "change_in_the_resistance_on_every_other_k_point_percent": 0.2}, "LAK": {"specific_resistance_fOhm_m2": 6.78, "conductance_per_fOhm_m2": 0.126, "perfect_crystal's_ballistic_conductance_per_fOhm_m2": {"lower W": 0.7, "upper Cu": 1.12}, "percent_of_channels_reflected": {"lower W": 82.0, "upper Cu": 88.7}, "percent_that_must_reflect_for_want_of_a_channel_at_the_same_wavevector_of_this_cell": {"lower W": 1.0, "upper Cu": 38.0}, "change_in_the_resistance_on_every_other_k_point_percent": 0.0}, "PBEsol+SOC": {"specific_resistance_fOhm_m2": 5.37, "conductance_per_fOhm_m2": 0.1541, "perfect_crystal's_ballistic_conductance_per_fOhm_m2": {"lower W": 0.75, "upper Cu": 1.12}, "percent_of_channels_reflected": {"lower W": 79.4, "upper Cu": 86.2}, "percent_that_must_reflect_for_want_of_a_channel_at_the_same_wavevector_of_this_cell": {"lower W": 3.0, "upper Cu": 35.0}, "change_in_the_resistance_on_every_other_k_point_percent": -1.1}}, "range_across_methods_as_percent_of_their_mean": 28.8, "what_it_adds_to_a_via_of_10_by_10_nm_in_r²SCAN_ohm": 60.8}, "adhesion": {"the weakest cut": {"work_of_separation_J_m2": {"r²SCAN": 0.94, "PBEsol": 0.8, "RPBE": 0.13}, "O_atoms_on_each_half": {"lower": 15, "upper": 0}, "outer_layers_of_each_relaxed_half_ending_at_its_face": {"lower": "14 W / 1 O / 13 W / 14 O", "upper": "18 Cu / 18 Cu / 18 Cu"}, "work_functions_of_the_parted_faces_in_r²SCAN_eV": {"lower half": 6.39, "upper half": 4.84}}}, "other_low_forms": [{"r²SCAN_energy_over_the_given_form_J_m2": 0.006, "atoms_added_to_the_lower_and_the_upper_lead's_perfect_face": [-1, -2], "r²SCAN_specific_resistance_fOhm_m2": 6.11}, {"r²SCAN_energy_over_the_given_form_J_m2": 0.017, "atoms_added_to_the_lower_and_the_upper_lead's_perfect_face": [-1, -1], "r²SCAN_specific_resistance_fOhm_m2": 5.94}], "with_copper_for_comparison": {"Cu(111) | about 15 O atoms per nm² | Cu(111)": {"specific_resistance_fOhm_m2": {"r²SCAN": 2.24, "PBEsol": 2.09, "LAK": 2.35}, "work_of_separation_J_m2": {"r²SCAN": 0.81, "PBEsol": 0.86}, "notes": ["On parting, 12 Cu of the leads moved by over 1 Å (up to 3.9), and the work includes whatever that rebuilding gains."]}}, "bonds_and_charges_in_r²SCAN": {"O": {"its_atoms": {"O": {"atoms": 15, "mean_bader_charge_e": -1.16}}, "their_neighbours": {"O-O": {"shortest_A": 2.5}, "O-Cu": {"shortest_A": 1.96, "within_2.38_A": {"for_each_atom": 0.9, "mean_A": 2.09}}, "O-W": {"shortest_A": 1.95, "within_2.53_A": {"for_each_atom": 2.9, "mean_A": 2.09}}}, "the_leads'_atoms_within_its_range_of_heights": {"W": {"atoms": 13, "mean_bader_charge_e": 1.0}}, "the_leads'_atoms_that_it_touches_beyond_that_range": {"W": {"atoms": 2, "mean_bader_charge_e": 0.23}, "Cu": {"atoms": 13, "mean_bader_charge_e": 0.18}}}, "the leads' deeper relaxed planes": {"lower W": {"W": {"atoms": 26, "mean_bader_charge_e": 0.03}}, "upper Cu": {"Cu": {"atoms": 36, "mean_bader_charge_e": 0.02}}}, "net_bader_charge_e_per_nm2": {"O": -17.5}}, "notes": ["From the bottom up, the repeat's layers of atoms around the O are 14 W / 14 W / 1 O / 13 W / 14 O / 18 Cu / 18 Cu, with 2.3, 1.6, 0.6, 1.3, 2.1 and 2.0 Å between their mean heights. One plane there is crossed by no bond of under 3.15 Å between the leads' atoms.", "A small or negative work, as in RPBE, is unsure, since these methods have no long-range dispersion and only r²SCAN relaxed the gap."], "structure": {"about": "The relaxed slab. Its first 28 atoms and its next 36 are perfect crystal, which the lower and the upper lead continue.", "cell_A": [[8.8611, 0.0, 0.0], [-2.2153, 11.2348, 0.0], [0.0, 0.0, 34.0]], "atoms_A": [["W", 6.646, 4.815, 8.741], ["W", 0.0, 3.21, 8.741], ["W", 2.215, 1.605, 8.741], ["W", 4.431, 0.0, 8.741], ["W", 4.431, 9.63, 8.741], ["W", 6.646, 8.025, 8.741], ["W", 0.0, 6.42, 8.741], ["W", 2.215, 4.815, 8.741], ["W", 4.431, 3.21, 8.741], ["W", 6.646, 1.605, 8.741], ["W", 0.0, 0.0, 8.741], ["W", 0.0, 9.63, 8.741], ["W", 2.215, 8.025, 8.741], ["W", 4.431, 6.42, 8.741], ["W", 6.646, 3.21, 6.5], ["W", 0.0, 1.605, 6.5], ["W", 2.215, 0.0, 6.5], ["W", 2.215, 9.63, 6.5], ["W", 4.431, 8.025, 6.5], ["W", 6.646, 6.42, 6.5], ["W", 0.0, 4.815, 6.5], ["W", 2.215, 3.21, 6.5], ["W", 4.431, 1.605, 6.5], ["W", 6.646, 0.0, 6.5], ["W", 6.646, 9.63, 6.5], ["W", 0.0, 8.025, 6.5], ["W", 2.215, 6.42, 6.5], ["W", 4.431, 4.815, 6.5], ["Cu", 3.989, 10.161, 24.952], ["Cu", 6.204, 8.913, 24.952], ["Cu", -0.441, 7.665, 24.952], ["Cu", 1.774, 6.416, 24.952], ["Cu", 3.989, 5.168, 24.952], ["Cu", 6.204, 3.92, 24.952], ["Cu", -0.441, 2.672, 24.952], ["Cu", 1.774, 1.423, 24.952], ["Cu", 3.989, 0.175, 24.952], ["Cu", 1.774, 8.913, 24.952], ["Cu", 3.989, 7.665, 24.952], ["Cu", 6.204, 6.416, 24.952], ["Cu", -0.441, 5.168, 24.952], ["Cu", 1.774, 3.92, 24.952], ["Cu", 3.989, 2.672, 24.952], ["Cu", 6.204, 1.423, 24.952], ["Cu", 8.42, 0.175, 24.952], ["Cu", -0.441, 10.161, 24.952], ["Cu", 2.541, 10.161, 27.017], ["Cu", 4.756, 8.913, 27.017], ["Cu", 6.971, 7.665, 27.017], ["Cu", 0.325, 6.416, 27.017], ["Cu", 2.541, 5.168, 27.017], ["Cu", 4.756, 3.92, 27.017], ["Cu", 6.971, 2.672, 27.017], ["Cu", 0.325, 1.423, 27.017], ["Cu", 2.541, 0.175, 27.017], ["Cu", 0.325, 8.913, 27.017], ["Cu", 2.541, 7.665, 27.017], ["Cu", 4.756, 6.416, 27.017], ["Cu", 6.971, 5.168, 27.017], ["Cu", 0.325, 3.92, 27.017], ["Cu", 2.541, 2.672, 27.017], ["Cu", 4.756, 1.423, 27.017], ["Cu", 6.971, 0.175, 27.017], ["Cu", -1.89, 10.161, 27.017], ["W", 6.773, 9.665, 15.451], ["W", 0.154, 8.132, 15.499], ["W", 2.283, 6.407, 15.478], ["W", 4.604, 4.822, 15.461], ["W", 6.879, 3.153, 15.486], ["W", 0.156, 1.574, 15.434], ["W", 2.363, 0.018, 15.416], ["W", 2.364, 9.69, 15.43], ["W", 4.524, 7.995, 15.482], ["W", 6.852, 6.589, 15.559], ["W", 2.274, 3.331, 15.475], ["W", 4.548, 1.671, 15.413], ["W", 6.779, 0.046, 15.423], ["W", 6.684, 8.019, 13.255], ["W", 0.028, 6.397, 13.339], ["W", 2.24, 4.824, 13.238], ["W", 4.462, 3.222, 13.221], ["W", 6.691, 1.619, 13.21], ["W", -2.18, 11.218, 13.205], ["W", 0.039, 9.634, 13.208], ["W", 2.237, 8.017, 13.242], ["W", 4.465, 6.424, 13.249], ["W", 6.601, 4.821, 13.213], ["W", 0.065, 3.185, 13.238], ["W", 2.25, 1.614, 13.203], ["W", 4.472, 0.018, 13.203], ["W", 4.467, 9.623, 13.232], ["W", 6.653, 6.424, 10.991], ["W", 0.0, 4.822, 11.007], ["W", 2.224, 3.22, 10.967], ["W", 4.437, 1.611, 10.967], ["W", 6.653, 0.005, 10.971], ["W", 6.649, 9.631, 10.973], ["W", 0.004, 8.017, 11.002], ["W", 2.209, 6.426, 10.99], ["W", 4.422, 4.823, 10.971], ["W", 6.649, 3.218, 10.976], ["W", 0.008, 1.621, 10.984], ["W", 2.223, 0.005, 10.971], ["W", 2.224, 9.626, 10.978], ["W", 4.435, 8.027, 10.983], ["Cu", -0.514, 10.11, 18.756], ["Cu", 1.703, 8.846, 18.786], ["Cu", 3.898, 7.645, 18.942], ["Cu", 6.101, 6.418, 18.975], ["Cu", -0.518, 5.19, 18.861], ["Cu", 1.695, 4.035, 18.684], ["Cu", 3.924, 2.769, 18.733], ["Cu", 6.129, 1.466, 18.734], ["Cu", 8.349, 0.146, 18.741], ["Cu", 6.115, 8.844, 18.813], ["Cu", -0.542, 7.6, 18.811], ["Cu", 1.684, 6.43, 18.954], ["Cu", 3.901, 5.243, 18.868], ["Cu", 6.136, 4.015, 18.769], ["Cu", -0.504, 2.719, 18.735], ["Cu", 1.722, 1.462, 18.72], ["Cu", 3.928, 0.164, 18.726], ["Cu", 3.919, 10.109, 18.747], ["Cu", -1.963, 10.179, 20.793], ["Cu", 0.244, 8.921, 20.808], ["Cu", 2.448, 7.69, 20.911], ["Cu", 4.667, 6.422, 20.937], ["Cu", 6.904, 5.155, 20.89], ["Cu", 0.27, 3.909, 20.801], ["Cu", 2.467, 2.682, 20.754], ["Cu", 4.675, 1.436, 20.755], ["Cu", 6.89, 0.192, 20.762], ["Cu", 4.687, 8.945, 20.857], ["Cu", 6.905, 7.692, 20.889], ["Cu", 0.226, 6.425, 20.902], ["Cu", 2.461, 5.154, 20.873], ["Cu", 4.694, 3.921, 20.819], ["Cu", 6.906, 2.677, 20.775], ["Cu", 0.253, 1.427, 20.76], ["Cu", 2.463, 0.186, 20.758], ["Cu", 2.462, 10.176, 20.779], ["Cu", 5.449, 10.183, 22.885], ["Cu", -1.201, 8.936, 22.901], ["Cu", 0.996, 7.68, 22.921], ["Cu", 3.21, 6.417, 22.931], ["Cu", 5.439, 5.157, 22.921], ["Cu", 7.666, 3.907, 22.895], ["Cu", 1.022, 2.666, 22.869], ["Cu", 3.233, 1.425, 22.859], ["Cu", 5.447, 0.184, 22.862], ["Cu", 3.226, 8.935, 22.906], ["Cu", 5.438, 7.682, 22.924], ["Cu", -1.217, 6.42, 22.928], ["Cu", 1.004, 5.16, 22.908], ["Cu", 3.23, 3.907, 22.889], ["Cu", 5.451, 2.664, 22.873], ["Cu", 7.665, 1.425, 22.865], ["Cu", 1.02, 0.186, 22.868], ["Cu", 1.015, 10.175, 22.87], ["O", 3.898, 6.35, 16.745], ["O", 8.328, -0.001, 16.716], ["O", 6.102, 1.625, 16.687], ["O", -0.527, 9.776, 16.748], ["O", 6.068, 8.128, 16.761], ["O", 1.648, 4.778, 16.623], ["O", 1.731, 1.581, 16.687], ["O", 3.907, 3.217, 16.708], ["O", 3.934, 0.055, 16.685], ["O", 3.922, 9.705, 16.697], ["O", -0.525, 2.876, 16.784], ["O", 1.738, 8.16, 16.744], ["O", -0.98, 4.952, 14.837], ["O", -0.553, 6.875, 16.889], ["O", 6.218, 4.788, 16.693]]}, "run_times": ["r²SCAN relaxation of a bulk crystal, in our DFT code, 2 runs (1 atoms): 5 s each on 8 vCPUs (AMD EPYC).", "r²SCAN relaxation of the bulk crystals on their common plane lattice, in our DFT code (1 atoms): 42 s on 16 vCPUs (Intel Xeon 6975P-C).", "search for the stack's forms with the learned potentials PET-MAD-XS and PET-MAD, 4 runs (171 to 175 atoms): 2,832 to 7,183 s each on 16 vCPUs (AMD EPYC).", "r²SCAN relaxation of the stack, in our DFT code, 7 runs (172 to 175 atoms): 57 to 72 s each on one H100.", "r²SCAN single point of a strained bulk crystal, in our DFT code, 2 runs (1 atoms): 33 to 74 s each on 16 vCPUs (Intel Xeon, Intel Xeon 6975P-C).", "r²SCAN relaxation of the stack, in our DFT code, 5 runs (170 to 174 atoms): 959 to 2,502 s each on 32 vCPUs (AMD EPYC 9755, Intel Xeon).", "r²SCAN single point, in our DFT code, 4 runs (84 to 174 atoms): 64 to 141 s each on one H100.", "search for the weakest cut with the learned potentials PET-MAD-XS and PET-MAD, 2 runs (174 atoms): 478 to 687 s each on 16 vCPUs (AMD EPYC).", "r²SCAN relaxation of one of the parted halves, in our DFT code, 10 runs (83 to 91 atoms): 250 to 940 s each on 16 vCPUs (AMD EPYC 9755, Intel Xeon, Intel Xeon 6975P-C).", "r²SCAN single point, in our DFT code, in which at least one calculation stopped for want of memory, 2 runs: 750 to 1,142 s each on 16 vCPUs (Intel Xeon).", "PBEsol relaxation of a bulk crystal, in our DFT code (1 atoms): 5 s on 16 vCPUs (AMD EPYC).", "PBEsol relaxation of a bulk crystal, in our DFT code (1 atoms): 4 s on 8 vCPUs (AMD EPYC).", "PBEsol single point, in our DFT code, in which at least one calculation stopped for want of memory: 280 s on 16 vCPUs (Intel Xeon).", "PBEsol single point, in our DFT code, 2 runs (84 to 174 atoms): 641 to 1,707 s each on 32 vCPUs (AMD EPYC, AMD EPYC 9755).", "RPBE relaxation of a bulk crystal, in our DFT code (1 atoms): 6 s on 16 vCPUs (AMD EPYC).", "RPBE relaxation of a bulk crystal, in our DFT code (1 atoms): 5 s on 8 vCPUs (AMD EPYC).", "RPBE single point, in our DFT code, in which at least one calculation stopped for want of memory, 2 runs: 318 to 947 s each on 16 vCPUs (Intel Xeon).", "RPBE single point, in our DFT code, 3 runs (84 to 174 atoms): 385 to 1,842 s each on 32 vCPUs (AMD EPYC, Intel Xeon).", "r²SCAN single point, in our DFT code (90 atoms): 914 s on 32 vCPUs (AMD EPYC).", "PBEsol single point, in our DFT code (90 atoms): 1,028 s on 16 vCPUs (Intel Xeon).", "r²SCAN transmission in our DFT code, 3 runs (332 to 334 atoms): 237 to 246 s each on one H100.", "PBEsol transmission in our DFT code (334 atoms): 239 s on one H100.", "LAK transmission in our DFT code (334 atoms): 264 s on one H100.", "transmission in our DFT code, with no result as it ran out of memory: 220 s on one H100.", "PBEsol+SOC transmission in our DFT code, in which at least one calculation stopped for want of memory: 2 s on 32 vCPUs (AMD EPYC).", "PBEsol+SOC transmission in our DFT code (334 atoms): 2,247 s on one H100."]}